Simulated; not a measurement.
{"formula": "TiCuGa", "space_group": "Immm", "property": "Bader charges", "method": {"name": "r²SCAN, with Bader's analysis of the density", "program": "our DFT code", "known_error": "In our tests on over 100 crystals, our DFT code's and VASP's mean charges of an element differed by 0.01 e in the median, and by about 0.3 e at most, in perchlorates, where our DFT code's match a calculation with all the electrons."}, "notes": ["A Bader charge is not an oxidation state: in a salt it's usually smaller, and in an alloy it also counts how the atoms share the space.", "Our own script averages the atoms' charges, and gives any maximum of the density on a bond between two like atoms of a non-metal or metalloid to those atoms.", "Electrons between the atoms, as in an electride, count as an atom's unless the density has a maximum there.", "The remaining notes are on the crystal's structure and ground state.", "r²SCAN can give a metal moments that are too large, or that the real one lacks, and can choose the wrong order."], "caution": "The crystal's structure or ground state is in some doubt; see the notes after the results.", "structure": {"cell": {"a": 4.138, "b": 5.731, "c": 7.279}, "sites": [["Ti", "4g", 0, 0.2559, 0], ["Cu", "4i", 0, 0, 0.3351], ["Ga", "4j", 0.5, 0, 0.1705]], "relaxed_in": "r²SCAN", "starting_structure": "a calculated one from the Alexandria database"}, "values": {"mean_charges_e": {"Ti": 1.27, "Cu": -0.7, "Ga": -0.57}, "mean_basin_volumes_Å3": {"Ti": 11.0, "Cu": 15.2, "Ga": 16.9}}, "ground_state": {"method": "r²SCAN", "program": "our DFT code", "energy_above_hull_meV_per_atom": 37, "magnetic_order": "antiferromagnetic"}, "notes_on_the_results": {"notes": ["The remaining notes are on the crystal's structure and ground state.", "The crystal lies 37 meV per atom above another structure of this formula, one built by analogy with a form of HfCuGa, in space group P6_3/mmc."]}, "run_times": {"this_property": ["Our DFT code, r²SCAN single point with Bader charges (12 atoms, 576 k-points, spin-polarised): 66 s on 16 vCPUs (Intel Xeon)."]}}